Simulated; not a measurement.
{"formula": "Sr5(AsO4)3Cl", "space_group": "P6_3/m", "property": "Bader charges", "method": {"name": "r²SCAN, with Bader's analysis of the density", "program": "our DFT code", "known_error": "In our tests on over 100 crystals, our DFT code's and VASP's mean charges of an element differed by 0.01 e in the median, and by about 0.3 e at most, in perchlorates, where our DFT code's match a calculation with all the electrons."}, "notes": ["A Bader charge is not an oxidation state: in a salt it's usually smaller, and in an alloy it also counts how the atoms share the space.", "Our own script averages the atoms' charges, and gives any maximum of the density on a bond between two like atoms of a non-metal or metalloid to those atoms.", "The remaining notes are on the crystal's structure and ground state.", "The gap in r²SCAN is typically 20 to 30% too narrow, by our tests."], "values": {"mean_charges_e": {"Sr": 1.67, "As": 2.79, "O": -1.32, "Cl": -0.84}, "mean_basin_volumes_Å3": {"Sr": 17.1, "As": 7.8, "O": 16.0, "Cl": 29.1}}, "structure": {"cell": {"a": 10.23, "c": 7.267}, "sites": [["Sr", "4f", "1/3", "2/3", 0.0023], ["Sr", "6h", 0.2519, 0.0001, 0.25], ["As", "6h", 0.4078, 0.3745, 0.25], ["O", "6h", 0.1554, 0.6658, 0.25], ["O", "6h", 0.5285, 0.1279, 0.25], ["O", "12i", 0.0948, 0.3552, 0.5638], ["Cl", "2b", 0, 0, 0]], "relaxed_in": "r²SCAN", "starting_structure": "a calculated one from the Materials Project"}, "ground_state": {"method": "r²SCAN", "program": "our DFT code", "energy_above_hull_meV_per_atom": 0, "magnetic_order": "none"}, "run_times": {"this_property": ["Our DFT code, r²SCAN single point with Bader charges (42 atoms, 80 k-points): 19 s on 16 vCPUs (AMD EPYC)."]}}